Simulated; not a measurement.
{"formula": "PdRh3Se8", "space_group": "C2/m", "property": "electric field gradients and quadrupole couplings", "method": {"name": "r²SCAN+rVV10", "program": "dft", "known_error": "In our tests on 74 crystals, 83 quadrupole couplings of various elements lay typically 10% from the measured ones, and within 25% four times in five, though small ones can be far off."}, "notes": ["The gradients are for atoms at rest. Vzz is the tensor's principal value of largest size. A site's number counts its element's sites in the structure's order."], "caution": "Some of these results are doubtful; see the notes after them.", "values": {"sites": {"Pd": {"Vzz_1e21_V_per_m2": null}, "Rh1": {"Vzz_1e21_V_per_m2": 2.87, "asymmetry": 0.59, "Vzz_axis": "at 66° to its shortest bond (to Se)"}, "Rh2": {"Vzz_1e21_V_per_m2": 2.63, "asymmetry": 0.12, "Vzz_axis": "along a"}, "Se1": {"Vzz_1e21_V_per_m2": 11.6, "asymmetry": 0.24}, "Se2": {"Vzz_1e21_V_per_m2": 5.99, "asymmetry": 0.35}, "Se3": {"Vzz_1e21_V_per_m2": 9.24, "asymmetry": 0.17}}}, "structure": {"cell": {"a": 10.019, "b": 7.361, "c": 8.057, "beta": 128.02}, "sites": [["Pd", "2a", 0, 0, 0], ["Rh", "2b", 0, 0.5, 0], ["Rh", "4f", 0.25, 0.25, 0.5], ["Se", "4i", 0.0402, 0, 0.3419], ["Se", "4i", 0.4607, 0, 0.6632], ["Se", "8j", 0.2124, 0.2532, 0.1666]], "relaxed_in": "r²SCAN+rVV10", "starting_structure": "a calculated one from the Alexandria database"}, "ground_state": {"method": "r²SCAN+rVV10", "program": "dft", "energy_above_hull_meV_per_atom": 48, "magnetic_order": "none"}, "notes_on_the_results": {"notes": ["In 10²¹ V/m², Vzz comes out as +2.22 (asymmetry 0.61) at Pd. That isn't given as a value, since it's what is left of large parts that cancel, on which our codes have disagreed.", "At Rh1, a coarser mesh of k-points changes the gradient by 7%.", "At Rh2, a coarser mesh of k-points changes the gradient by 8%.", "By Löwdin's projections, Rh1's d orbitals hold 8.14 electrons, and dxy + dx²−y² − (dxz + dyz)/2 − dz² is 0.00, with z along the axis of Vzz; Rh2's d orbitals hold 8.13 electrons, and dxy + dx²−y² − (dxz + dyz)/2 − dz² is 0.00, with z along the axis of Vzz. These counts move charge from anions to cations, so they compare only between sites with like neighbours, and to about 0.03 electron. A positive imbalance makes Vzz more positive, but uneven p orbitals, which aren't counted, often outweigh it.", "At Se1, Se2 and Se3, a coarser mesh of k-points may change the gradient by up to a quarter, or by 0.04 × 10²¹ V/m² where it is small."]}, "run_times": {"this_property": ["r²SCAN+rVV10 single point with electric field gradients, 2 runs (12 atoms): 13 s (384 k-points) and 20 s (800 k-points) on 16 vCPUs (AMD EPYC).", "r²SCAN+rVV10 single point (12 atoms, 384 k-points): 22 s on 16 vCPUs (AMD EPYC).", "Together these used 15 vCPU-minutes."]}}